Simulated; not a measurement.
{"formula": "Ag3Sn2Si3P6", "space_group": "I-43m", "property": "point defect", "of": {"defect": "C on P's site"}, "method": {"name": "r²SCAN supercell at one k-point, searched from several starting structures in PBEsol, corrected for its size, and set against HSE06's band edges", "program": "VASP 6.6.1, with our DFT code for the band edges and the permittivity, and pydefect 0.10.1 for the correction", "known_error": "Twenty-four acceptors' levels were 0.26 eV from measured ones on average, and mostly too deep; formation energies were 0.5 eV off for Schottky and Frenkel pairs, nearly all in halides, and a like calculation of neutral oxygen vacancies was 0.8 eV off."}, "notes": ["Charges from +1 to −1 were calculated, in a supercell of 56 atoms whose images lie 10.4 Å apart. There, at one mean-value k-point, away from Γ, VASP relaxed eight defect structures with PBEsol, and then, with r²SCAN, the best at each charge that the defect held. A relaxation stops, often at its first step in the second functional, once it is predicted to gain under 4 meV more in the first or 8 meV in the second, and that gain is counted. One that runs out of steps may have up to 50 meV left. The size correction (after Kumagai and Oba) uses a static permittivity of 19.6, from our DFT code's perturbation theory with r²SCAN. That functional gives this crystal a direct gap of only 0.40 eV, so the permittivity is a rough one, from a coarse k-mesh that avoids the points of high symmetry.", "Only the nearest neighbours are listed, so longer bonds may be left out."], "caution": "The crystal's structure or ground state is in some doubt; see the notes after the results.", "structure": {"cell": {"a": 10.407}, "sites": [["Ag", "12e", 0.1966, 0, 0], ["Sn", "8c", 0.2053, 0.2053, 0.2053], ["Si", "12d", 0.25, 0.5, 0], ["P", "24g", 0.1257, 0.1257, 0.6266]], "relaxed_in": "r²SCAN", "starting_structure": "a measured one from the Crystallography Open Database"}, "values": {"host_band_gap_eV": 0.51, "stable_charges": [0, -1], "transition_levels": [{"charges": "0/-1", "above_valence_band_eV": 0.02, "below_conduction_band_eV": 0.49, "kind": "shallow acceptor"}], "formation_energy_with_fermi_level_at_valence_band_top_eV": {"0": 1.69, "-1": 1.72}, "formation_energy_with_fermi_level_in_mid_gap_eV": 1.46, "growth_for_these_energies": {"favours_the_defect": "most", "chemical_potentials_from_elements_at_0_K_eV": {"C": -0.1, "P": -0.14}, "in_equilibrium_with": ["elemental Ag", "elemental Sn", "solid Ag₃SnP₇ from the Materials Project", "solid SiC from the Materials Project"]}}, "ground_state": {"method": "r²SCAN", "program": "our DFT code", "energy_above_hull_meV_per_atom": 0, "magnetic_order": "none"}, "notes_on_the_results": {"notes": ["Aligned by the mean electrostatic potential, HSE06's valence-band top lies 0.08 eV below r²SCAN's, and its conduction-band bottom 0.06 eV above r²SCAN's, whose gap is 0.36 eV with the supercell's settings. These values leave out spin–orbit coupling, which hardly changes the ground state's gap. Unless it is said below, a deep level stays put while those edges move, so its depth changes by that edge's shift.", "The level (0/−1) is shallow: no deeper state of its hole was found by a search that began in PBEsol, and a hydrogen-like model with a calculated band mass of 0.67 free-electron masses binds it by roughly 0.024 eV.", "At a charge of −1, it has 2 Si at 1.85 Å, 1 Sn at 2.28 Å and 1 Ag at 2.50 Å, where P had 2 Si at 2.26 Å, 1 Ag at 2.61 Å and 1 Sn at 2.62 Å, and lies 0.3 Å off the site.", "The remaining notes are on the crystal's structure and ground state.", "In r²SCAN, a gap as narrow as this crystal's is often half the real one, or less."]}, "run_times": {"this_property": ["Our DFT code, r²SCAN single point (28 atoms, 3×3×3 k-mesh): 10 s on 4 vCPUs (Intel Xeon 6975P-C).", "Our DFT code, HSE06 single point with band energies (28 atoms, 3×3×3 k-mesh, bands at 2 k-points): 2.4 min on 16 vCPUs (AMD EPYC).", "Our DFT code, r²SCAN single point with band energies (28 atoms, 32 k-points, bands at 4 k-points): 20 s on 4 vCPUs (AMD EPYC 9R45).", "Our DFT code, r²SCAN DFPT permittivity and Born charges with their ground state (28 atoms, 3×3×3 k-mesh): 5.4 min on 16 vCPUs (AMD EPYC).", "Our DFT code, r²SCAN DFPT Γ-point phonons with their ground state (28 atoms, 3×3×3 k-mesh): 3.0 min on one H100 GPU.", "pydefect, finite-size charge corrections, 7 runs: 2 to 3 s each on 4 vCPUs, summing to 16 s.", "Its runs, timed or not, include those on the perfect crystal, and any on an element, but not those behind its hull of competing phases."]}}